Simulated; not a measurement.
{"formula": "LaYO3", "space_group": "Ibca", "property": "Seebeck coefficient against doping and temperature", "of": {"carriers": "holes"}, "method": {"name": "Boltzmann equation at a constant relaxation time, on r²SCAN's bands with spin–orbit coupling", "program": "The DFT code and BoltzTraP2 26.3.1"}, "notes": ["BoltzTraP2 interpolated the bands from 56 k-points that symmetry leaves distinct, and misses further points near the edges by about 2 meV.", "Each mass is that of one parabolic band with as many holes and the same conductivity or Seebeck coefficient.", "The values without an axis are for grains of all orientations side by side.", "While one sign of carrier conducts, the coefficient depends on how the relaxation time changes with energy, and not on its length. The second set of values has scattering in proportion to the density of states, which in doped crystals missed measurements by more, nearly always falling short, and sometimes had the wrong sign.", "Doping only moves the Fermi level in the static crystal's bands, which is crude at 10²¹ per cm³. Phonon drag and polarons are left out, and whether the crystal can be so doped or so heated isn't calculated.", "The remaining notes are on the crystal's structure and ground state.", "The gap in r²SCAN is typically 20 to 30% too narrow, by our tests."], "caution": "Some of these results are doubtful; see the notes after them.", "values": {"net_doping_per_cm3": [1e+18, 1e+19, 1e+20, 1e+21], "seebeck_coefficient_microvolt_per_K": {"300 K": [722, 524, 327, 139], "600 K": [800, 602, 404, 210], "900 K": [847, 648, 450, 254]}, "seebeck_coefficient_with_scattering_by_density_of_states_microvolt_per_K": {"300 K": [629, 431, 237, 74], "600 K": [744, 546, 348, 162], "900 K": [804, 605, 407, 215]}, "seebeck_coefficient_by_axis_microvolt_per_K": {"a": {"300 K": [729, 531, 334, 147], "600 K": [815, 616, 418, 225], "900 K": [858, 660, 462, 266]}, "b": {"300 K": [744, 546, 349, 156], "600 K": [816, 618, 420, 225], "900 K": [870, 671, 473, 278]}, "c": {"300 K": [712, 513, 317, 130], "600 K": [787, 588, 390, 195], "900 K": [830, 631, 433, 236]}}, "conductivity_over_relaxation_time_1e18_per_ohm_m_s": {"300 K": [0.0042, 0.042, 0.41, 3.2], "600 K": [0.0023, 0.023, 0.23, 2.1], "900 K": [0.0017, 0.017, 0.17, 1.6]}, "conductivity_over_relaxation_time_by_axis_1e18_per_ohm_m_s": {"a": {"300 K": [0.0032, 0.032, 0.32, 2.5], "600 K": [0.002, 0.02, 0.19, 1.8], "900 K": [0.0015, 0.015, 0.15, 1.4]}, "b": {"300 K": [0.0022, 0.021, 0.21, 1.8], "600 K": [0.0014, 0.014, 0.13, 1.2], "900 K": [0.0011, 0.011, 0.11, 1.0]}, "c": {"300 K": [0.0073, 0.072, 0.7, 5.2], "600 K": [0.0036, 0.036, 0.36, 3.1], "900 K": [0.0025, 0.025, 0.25, 2.3]}}, "fermi_level_below_the_valence_band_top_eV": {"300 K": [-0.16, -0.1, -0.04, 0.03], "600 K": [-0.38, -0.27, -0.15, -0.02], "900 K": [-0.63, -0.45, -0.27, -0.08]}, "conductivity_mass_in_electron_masses": {"300 K": [6.7, 6.7, 6.9, 8.8], "600 K": [12, 12, 12, 14], "900 K": [17, 17, 17, 18]}, "seebeck_mass_in_electron_masses": {"300 K": [5.9, 5.9, 5.9, 5.5], "600 K": [5.4, 5.4, 5.4, 5.2], "900 K": [5.1, 5.1, 5.1, 5.1]}, "highest_power_factor_over_relaxation_time_1e10_W_per_m_K2_s": {"300 K": 6.8, "600 K": 9.0, "900 K": 10}, "doping_at_that_power_factor_per_cm3": {"300 K": 5e+20, "600 K": 1e+21, "900 K": 1e+21}, "seebeck_coefficient_at_that_power_factor_microvolt_per_K": {"300 K": 188, "600 K": 210, "900 K": 254}, "gap_of_these_bands_eV": 4.2}, "structure": {"cell": {"a": 10.971, "b": 10.992, "c": 11.023}, "sites": [["La", "8a", 0, 0, 0], ["La", "8d", 0.25, 0.2236, 0], ["Y", "8c", 0.2182, 0, 0.25], ["Y", "8e", 0, 0.25, 0.2779], ["O", "16f", 0.098, 0.142, 0.1342], ["O", "16f", 0.1308, 0.1037, 0.8497], ["O", "16f", 0.1404, 0.1262, 0.3907]], "relaxed_in": "r²SCAN", "starting_structure": "an ordered model of a disordered alloy, made by putting other elements into a structure from the Materials Project or the Crystallography Open Database and relaxing it with the learned potential PET-OMat"}, "ground_state": {"method": "r²SCAN", "program": "dft", "energy_above_hull_meV_per_atom": 32, "magnetic_order": "none"}, "notes_on_the_results": {"notes": ["The holes are so heavy that they may hop rather than move in bands, which the calculation assumes.", "The bands have a gap of 4.20 eV, against a gap of 4.22 eV without spin–orbit coupling. r²SCAN puts empty f bands too low and filled ones too high, so these results would be unreliable if the narrow f bands of La lay near a band edge, which this calculation doesn't tell.", "Within 0.3 eV of their top, the valence bands have maxima at Γ (one valley), at the zone-boundary point k = (0, 0, 1) (one valley, 0.04 eV lower), at the zone-boundary point k = (0, 0, 1) (one valley, shared by 2 bands, 0.09 eV lower), at a point near k = (0, 0.04, 0.33) (2 valleys, 0.12 eV lower) and further off at other points. Here k is in the reciprocal axes of the conventional cell. Valleys with a barrier of under 15 meV between them count as one.", "The highest power factor is sought among the dopings of 10¹⁷ to 10²¹ per cm³ that give the coefficient the carriers' own sign, and leave the Fermi level within 0.5 eV of the gap. At 600 and 900 K it is still rising at one of those limits.", "The remaining notes are on the crystal's structure and ground state.", "Another structure of this formula, one from the Materials Project in space group Pnma, lies 16 meV per atom below the crystal."], "on_the_method": {"known_error": "In our only tests with gaps over 1 eV in r²SCAN, on three oxides and TiCoSb, whose gaps reach 2.2 eV, it fell short of all 14 measured coefficients, typically by a third."}}, "run_times": {"this_property": ["r²SCAN+SOC single point with band energies, 3 runs (40 atoms, 16 k-points): from 27 s (bands at 4 k-points) to 2.1 min (bands at 63 k-points) on 16 vCPUs (AMD EPYC), summing to 3.2 min.", "BoltzTraP2, band interpolation and Boltzmann transport (40 atoms, 43 bands, 56 irreducible k-points): 7 s on 4 vCPUs (AMD EPYC).", "BoltzTraP2, band interpolation and search for valleys (40 atoms, 43 bands, 56 irreducible k-points): 2 s on 4 vCPUs (AMD EPYC).", "Together these used 53 vCPU-minutes."]}}